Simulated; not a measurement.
{"formula": "Cu2MgO4", "space_group": "I4_1/a", "property": "electric field gradients and quadrupole couplings", "method": {"name": "r²SCAN", "program": "dft", "known_error": "In our tests on 74 crystals, 83 quadrupole couplings of various elements lay typically 10% from the measured ones, and within 25% four times in five, though small ones can be far off."}, "notes": ["The gradients are for atoms at rest. Vzz is the tensor's principal value of largest size. A coupling is the size of eQVzz/h, for the isotope's tabulated quadrupole moment Q (Stone, IAEA, INDC(NDS)-0833, 2021).", "The remaining notes are on the crystal's structure and ground state.", "In our tests on oxides and fluorides of Cu or Ag that is beyond divalent, the gap in r²SCAN was typically 45 to 65% narrower than HSE06's, which may itself be too wide."], "caution": "The crystal's structure or ground state is in some doubt; see the notes after the results.", "structure": {"origin_choice": 2, "cell": {"a": 5.369, "c": 9.312}, "sites": [["Cu", "8c", 0, 0, 0], ["Mg", "4b", 0, 0.25, 0.625], ["O", "16f", 0.1568, 0.0468, 0.8272]], "relaxed_in": "r²SCAN", "starting_structure": "a calculated one from the Materials Project"}, "values": {"sites": {"Cu": {"Vzz_1e21_V_per_m2": -9.51, "asymmetry": 0.32, "Vzz_axis": "at 86° to its shortest bond (to O)", "isotope": "63Cu", "quadrupole_coupling_size_MHz": 50.6, "highest_NQR_line_MHz": 25.7}, "Mg": {"Vzz_1e21_V_per_m2": 0.86, "asymmetry": 0.0, "isotope": "25Mg", "quadrupole_coupling_size_MHz": 4.15, "highest_NQR_line_MHz": 1.25}, "O": {"Vzz_1e21_V_per_m2": -11.8, "asymmetry": 0.6, "isotope": "17O", "quadrupole_coupling_size_MHz": 7.31, "highest_NQR_line_MHz": 2.07}}}, "ground_state": {"method": "r²SCAN", "program": "dft", "energy_above_hull_meV_per_atom": 11, "magnetic_order": "none"}, "notes_on_the_results": {"notes": ["By Löwdin's projections, Cu's d orbitals hold 9.17 electrons, and dxy + dx²−y² − (dxz + dyz)/2 − dz² is −0.65, with z along the axis of Vzz. These counts move charge from anions to cations, so they compare only between sites with like neighbours, and to about 0.03 electron. A positive imbalance makes Vzz more positive, but uneven p orbitals, which aren't counted, often outweigh it.", "The remaining notes are on the crystal's structure and ground state.", "The crystal's relaxation moved far from the starting structure."]}, "run_times": {"this_property": ["r²SCAN single point with electric field gradients (14 atoms, 300 k-points): 7 s on 4 vCPUs (AMD EPYC).", "r²SCAN single point (14 atoms, 300 k-points): 17 s on 4 vCPUs (Intel Xeon).", "Together these used 96 vCPU-seconds."]}}